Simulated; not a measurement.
{"formula": "CaLa2S4", "space_group": "Pnma", "property": "electric field gradients and quadrupole couplings", "method": {"name": "r²SCAN+rVV10", "program": "dft", "known_error": "In our tests on 74 crystals, 83 quadrupole couplings of various elements lay typically 10% from the measured ones, and within 25% four times in five, though small ones can be far off."}, "notes": ["The gradients are for atoms at rest. Vzz is the tensor's principal value of largest size. A coupling is the size of eQVzz/h, for the isotope's tabulated quadrupole moment Q (Stone, IAEA, INDC(NDS)-0833, 2021). A site's number counts its element's sites in the structure's order.", "The remaining notes are on the crystal's structure and ground state.", "The gap in r²SCAN+rVV10 is typically 20 to 30% too narrow, by our tests."], "caution": "Some of these results are doubtful; see the notes after them.", "values": {"sites": {"Ca": {"Vzz_1e21_V_per_m2": 1.16, "asymmetry": 0.64, "isotope": "43Ca", "quadrupole_coupling_size_MHz": 1.14, "highest_NQR_line_MHz": 0.235}, "La1": {"Vzz_1e21_V_per_m2": 1.63, "asymmetry": 0.82, "Vzz_axis": "at 78° to its shortest bond (to S)", "isotope": "139La", "quadrupole_coupling_size_MHz": 8.09, "highest_NQR_line_MHz": 1.61}, "La2": {"Vzz_1e21_V_per_m2": 6.95, "asymmetry": 0.77, "Vzz_axis": "at 68° to its shortest bond (to S)", "isotope": "139La", "quadrupole_coupling_size_MHz": 34.6, "highest_NQR_line_MHz": 6.95}, "S1": {"Vzz_1e21_V_per_m2": -0.48, "asymmetry": 0.22, "isotope": "33S", "quadrupole_coupling_size_MHz": 0.801, "highest_NQR_line_MHz": 0.404}, "S2": {"Vzz_1e21_V_per_m2": -2.11, "asymmetry": 0.12, "isotope": "33S", "quadrupole_coupling_size_MHz": 3.54, "highest_NQR_line_MHz": 1.77}, "S3": {"Vzz_1e21_V_per_m2": -2.07, "asymmetry": 0.2, "isotope": "33S", "quadrupole_coupling_size_MHz": 3.47, "highest_NQR_line_MHz": 1.74}, "S4": {"Vzz_1e21_V_per_m2": 1.23, "asymmetry": 0.77, "isotope": "33S", "quadrupole_coupling_size_MHz": 2.07, "highest_NQR_line_MHz": 1.13}}}, "structure": {"cell": {"a": 13.599, "b": 4.075, "c": 13.496}, "sites": [["Ca", "4c", 0.1274, 0.25, 0.075], ["La", "4c", 0.3602, 0.25, 0.2917], ["La", "4c", 0.3878, 0.25, 0.9122], ["S", "4c", 0.02, 0.25, 0.8834], ["S", "4c", 0.2512, 0.25, 0.4744], ["S", "4c", 0.2774, 0.25, 0.7309], ["S", "4c", 0.4697, 0.25, 0.1122]], "relaxed_in": "r²SCAN+rVV10", "starting_structure": "a guess, made by putting other elements into another crystal's structure, and relaxing or resizing it with learned potentials"}, "ground_state": {"method": "r²SCAN+rVV10", "program": "dft", "energy_above_hull_meV_per_atom": 103, "magnetic_order": "none"}, "notes_on_the_results": {"notes": ["Where the asymmetry is near 1, Vzz's sign and axis say little.", "The remaining notes are on the crystal's structure and ground state.", "Another structure of this formula, one from the Materials Project in space group I-42d, lies 97 meV per atom below the crystal."]}, "run_times": {"this_property": ["r²SCAN+rVV10 single point with electric field gradients (28 atoms, 48 k-points): 39 s on 16 vCPUs (Intel Xeon)."]}}